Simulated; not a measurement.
{"formula": "NaTlO2", "space_group": "R-3m", "property": "effective masses", "method": {"name": "r²SCAN without spin–orbit coupling or phonons, as the bare bands' conductivity masses, averaged over each edge's carriers at 300 K", "program": "The DFT code and BoltzTraP2 26.3.1"}, "notes": ["A carrier's mass is the harmonic mean over directions.", "The distance to the next band is the least at one k-point, among the states within 0.1 eV of the edge.", "Spin–orbit coupling on its heavy atoms can change the masses markedly.", "Coordinates of k are in the reciprocal axes of the conventional cell."], "caution": "Some of these results are doubtful; see the notes after them.", "values": {"electron_mass_mₑ": 0.27, "electron_masses_by_direction_mₑ": {"in the ab plane": 0.26, "along c": 0.29}, "electron_density_of_states_mass_mₑ": 0.26, "effective_density_of_conduction_states_at_300_K_per_cm3": 3.4e+18, "conduction_bottom_at": "Γ", "distance_to_the_next_conduction_band_eV": 4.69, "hole_mass_mₑ": 2.7, "hole_masses_by_direction_mₑ": {"in the ab plane": 2.1, "along c": 8.3}, "hole_density_of_states_mass_mₑ": 5.3, "effective_density_of_valence_states_at_300_K_per_cm3": 3.1e+20, "valence_top_at": "zone-boundary point k = (0, 0, 1.5)", "distance_to_the_next_valence_band_eV": 0.0}, "structure": {"cell": {"a": 3.366, "c": 16.42}, "sites": [["Na", "3a", 0, 0, 0], ["Tl", "3b", 0, 0, 0.5], ["O", "6c", 0, 0, 0.242]], "relaxed_in": "r²SCAN", "starting_structure": "a calculated one from the Materials Project"}, "ground_state": {"method": "r²SCAN", "program": "dft", "energy_above_hull_meV_per_atom": 0, "magnetic_order": "none"}, "notes_on_the_results": {"notes": ["Two bands meet at the valence top.", "The gap of these bands, 1.05 eV, is well under HSE06's with spin–orbit coupling, 1.80, so a light band's mass is probably too light.", "The remaining notes are on the crystal's structure and ground state.", "At its size, the gap in r²SCAN is typically 20 to 40% too narrow, by our tests, and can be under half the real one."], "on_the_method": {"known_error": "These bands' gap is far from HSE06's, which our tests don't cover, and a light band's mass can then be off by a factor of two or more."}}, "run_times": {"this_property": ["r²SCAN single point with band energies, 5 runs (4 atoms, 196 k-points): from 5 s (bands at 98 k-points) to 10 s (bands at 320 k-points) on 4 vCPUs (AMD EPYC), summing to 39 s.", "BoltzTraP2, band interpolation and Boltzmann transport (4 atoms, 3 bands, 597 irreducible k-points): 14 s on 4 vCPUs (AMD EPYC).", "Together these used 3.5 vCPU-minutes."]}}